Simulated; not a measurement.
{"formula": "Mg2Au4AlSn", "space_group": "R-3m", "property": "electric field gradients and quadrupole couplings", "method": {"name": "r²SCAN", "program": "dft", "known_error": "In our tests on 74 crystals, 83 quadrupole couplings of various elements lay typically 10% from the measured ones, and within 25% four times in five, though small ones can be far off."}, "notes": ["Spin–orbit coupling is left out, which can move the gradients at and beside Au and Sn. In our tests it moved some heavy elements' by next to nothing, and Bi's in Bi₂Se₃ by over half."], "caution": "Some of these results are doubtful; see the notes after them.", "values": {"sites": null}, "structure": {"cell": {"a": 4.629, "c": 23.426}, "sites": [["Mg", "6c", 0, 0, 0.2484], ["Au", "6c", 0, 0, 0.1137], ["Au", "6c", 0, 0, 0.3644], ["Al", "3a", 0, 0, 0], ["Sn", "3b", 0, 0, 0.5]], "relaxed_in": "r²SCAN", "starting_structure": "a calculated one from the Alexandria database"}, "ground_state": {"method": "r²SCAN", "program": "dft", "energy_above_hull_meV_per_atom": 75, "magnetic_order": "none"}, "notes_on_the_results": {"notes": ["The gradients are for atoms at rest. Vzz is the tensor's principal value of largest size, in 10²¹ V/m², and η its asymmetry. C_Q is the size of eQVzz/h, for ¹⁹⁷Au, which has spin 3/2 and Q = +547 mb (Stone, IAEA, INDC(NDS)-0833, 2021). A site's number counts its element's sites in the structure's order. None is given as a value, since a gradient at Au didn't settle.", "The gradient at Au1 didn't settle, since its Vzz of about +0.59 changes by 0.33 on a coarser mesh of k-points.", "At Au2, Vzz = +9.81 along c (towards a neighbouring Mg) and η = 0, so ¹⁹⁷Au has C_Q = 130 MHz and its NQR line at 64.9 MHz.", "By Löwdin's projections, Au2's d orbitals hold 9.73 electrons, and dxy + dx²−y² − (dxz + dyz)/2 − dz² is −0.03, with z along the axis of Vzz. These counts move charge from anions to cations, so they compare only between sites with like neighbours, and to about 0.03 electron. A positive imbalance makes Vzz more positive, but uneven p orbitals, which aren't counted, often outweigh it.", "Vzz at other sites: Mg +0.42, Al −0.41, Sn +6.81.", "At another element's site that isn't called unsure, a coarser mesh of k-points may change the gradient by up to a quarter, or by 0.04 × 10²¹ V/m² where it is small."]}, "run_times": {"this_property": ["r²SCAN single point with electric field gradients (8 atoms, 2,916 k-points, 800 eV cutoff): 33 s on 16 vCPUs (AMD EPYC).", "r²SCAN single point with electric field gradients (8 atoms, 1,372 k-points, 800 eV cutoff): 45 s on 4 vCPUs (AMD EPYC).", "r²SCAN single point (8 atoms, 722 k-points): 19 s on 4 vCPUs (AMD EPYC).", "Together these used 13 vCPU-minutes."]}}